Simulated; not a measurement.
{"formula": "SmAgSi", "space_group": "P-62m", "property": "surface energy and work function", "of": {"face": "(1 0 -1 0)", "termination": "half a plane of SmAgSi, with Ag at 1.54 Å beneath it as cut"}, "method": {"name": "r²SCAN on a slab", "program": "our DFT code", "known_error": "In our r²SCAN tests, work functions were 0.2 eV too low on average and up to 0.7 (37 faces of 16 crystals), and five elements' mean surface energies within 21% of measurement; compounds' are untested."}, "notes": ["The surface stress is rough: in our test on one face of a metal, it went from 0.8 to 1.9 N/m with the mesh and the thickness.", "The cut leaves half of one plane on each side, and a face that ends in a whole plane can have very different values.", "The cut breaks 16.4 Sm–Ag (3.20 to 3.35 Å), 13.2 Ag–Si (2.73 to 2.77 Å), 9.9 Sm–Si (2.97 to 3.02 Å), 6.6 Ag–Ag (3.07 Å) and 6.6 Sm–Sm (3.72 Å) bonds per nm², for the two new faces together.", "The slab is bare and stoichiometric. A learned potential (PET-OMat) chose its cut and starting positions, from which r²SCAN relaxed it. A reconstruction may have been missed, and no other thickness was tried.", "The remaining notes are on the crystal's structure and ground state.", "Sm is calculated as trivalent, with its 4f electrons held in the core, so their moment and levels are left out. Its PAW file is pslibrary's, regenerated with an added f projector that was set by agreement with VASP."], "structure": {"cell": {"a": 7.14, "c": 4.259}, "sites": [["Sm", "3f", 0.4163, 0, 0], ["Ag", "3g", 0.7516, 0, 0.5], ["Si", "1a", 0, 0, 0], ["Si", "2d", "1/3", "2/3", 0.5]], "relaxed_in": "r²SCAN", "starting_structure": "a calculated one from the Materials Project", "slab": {"atoms": 54, "thickness_A": 18.6, "surface_cell": {"a": 7.14, "b": 8.52, "gamma": 90.0}}}, "values": {"surface_energy_J_per_m2": 1.41, "work_function_eV": 3.53, "tensile_surface_stress_averaged_over_directions_N_per_m": 0.2, "outer_atoms_move_out_from_slab_middle_A": {"Ag": -0.34, "Si": -0.05, "Sm": -0.1}}, "ground_state": {"method": "r²SCAN", "program": "our DFT code", "energy_above_hull_meV_per_atom": 0, "magnetic_order_without_4f_moments": "none"}, "notes_on_the_results": {"notes": ["Another cut of this face gives 1.41 J/m², as the mean of its two sides.", "Another cut of this face gives 1.43 J/m², as the mean of its two sides."]}, "run_times": {"this_property": ["The learned potential PET-OMat, first guess at the structure, which DFT may not use (9 atoms): 12 s on 4 vCPUs (AMD EPYC).", "The learned potential PET-OMat, screening and relaxations of candidate slabs, 3 runs (at most 112 atoms): from 26 s (1 face) to 3.8 min (11 faces) on 16 vCPUs, summing to 5.2 min.", "Our DFT code, r²SCAN relaxation in a fixed cell, 5 runs (cell with vacuum): from 45 s (27 atoms, 36 k-points, 5 steps) to 4.1 min (54 atoms, 30 k-points, 5 steps) on 16 vCPUs, summing to 9.1 min.", "Our DFT code, r²SCAN single point, 6 runs: from 28 s (27 atoms, 64 k-points, cell with vacuum) to 3.8 min (54 atoms, 56 k-points, cell with vacuum) on 16 vCPUs (Intel Xeon), summing to 12 min.", "Our DFT code, r²SCAN single point, 3 runs (9 atoms): from 38 s (1,024 k-points) to 2.4 min (1,176 k-points) on 4 vCPUs (Intel Xeon), summing to 5.2 min.", "Together these used 7.5 vCPU-hours.", "These runs were for 5 cuts of its faces together."]}}